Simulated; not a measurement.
{"formula": "Sm2Ru5Ga9", "space_group": "I4/mmm", "property": "optical response and colour of a metal", "method": {"name": "r²SCAN", "program": "our DFT code", "known_error": "In our tests on 21 metals, its reflectance near 633 nm missed the measured one by 4 percentage points in the median, but by 19 to 28 in copper, TiN and AuAl₂, and in an earlier test by 38 in VN."}, "notes": ["The spectrum is that of independent particles, without local fields or spin–orbit coupling. The free electrons' damping isn't calculated, but taken as 0.1 eV. The transitions between bands are smeared by 0.1 eV, and their lifetimes, which would smooth peaks and dips, are left out.", "A reflectance is a flat surface's at normal incidence, and the colour is that of its mirror reflection in daylight. They and ε are means over polarisations. The film is free-standing and has that mean ε, and the sunlight is AM1.5G. The sphere is far smaller than the wavelength, and a value for a range is a mean over photon energy. The dip is the lowest clear local minimum from 390 to 750 nm, and its place is only rough.", "The 4f electrons of Sm are held in the core, so every transition from or to them is missing.", "The lowest plasmon is taken as the first energy at which ε₁ rises through zero with an ε₂ under 2, or under 5 if that zero is sharp. The strongest peak of energy loss can lie far higher. Over 8 eV ε₁ often grazes zero, so the plasmon can be many eV wide, and another zero could have counted. Its energy hasn't been tested against measurement.", "The remaining notes are on the crystal's structure and ground state.", "Sm is calculated as trivalent, with its 4f electrons held in the core, so their moment and levels are left out. Its PAW file is pslibrary's, regenerated with an added f projector that was set by agreement with VASP."], "values": {"unscreened_plasma_energy_of_free_electrons_eV": 2.33, "least_unscreened_plasma_energy_over_polarisations_eV": 2.19, "polarisation_of_plasmon_and_onset": "along c", "lowest_plasmon_eV": 17.05, "interband_onset_eV": null, "reflectance_percent": {"450 nm": 45, "550 nm": 49, "633 nm": 49, "650 nm": 50}, "permittivity_at_633_nm": {"ε1": 5.8, "ε2": 19}, "dip_in_reflectance": {"wavelength_nm": 400, "reflectance_percent": 40}, "interband_ε2": {"0.5 eV": 11, "0.75 eV": 14, "1 eV": 20, "1.25 eV": 32, "1.5 eV": 25, "2 eV": 18, "3 eV": 12, "5 eV": 14}, "colour_CIELAB": {"L*": 75, "a*": -1, "b*": 4, "C*": 4}, "sunlight_absorbed_by_an_opaque_piece_percent": 50, "daylight_through_a_10_nm_film_percent": 25, "width_of_hyperbolic_range_eV": 0.0, "absorption_of_a_small_sphere_in_water_um2_per_um3": {"400 to 700 nm": 13, "700 to 1350 nm": 3.6}, "mean_interband_ε2_from_800_to_2500_nm": 21}, "structure": {"cell": {"a": 6.156, "c": 13.508}, "sites": [["Sm", "4c", 0, 0.5, 0], ["Ru", "2a", 0, 0, 0], ["Ru", "4d", 0, 0.5, 0.25], ["Ru", "4e", 0, 0, 0.3212], ["Ga", "2b", 0, 0, 0.5], ["Ga", "16m", 0.2085, 0.2085, 0.1507]], "relaxed_in": "r²SCAN", "starting_structure": "a measured one from the Crystallography Open Database"}, "ground_state": {"method": "r²SCAN", "program": "our DFT code", "energy_above_hull_meV_per_atom": 0, "magnetic_order_without_4f_moments": "none"}, "notes_on_the_results": {"notes": ["The free electrons' plasma energy is 2.33 eV (2.2 across c and 2.6 along c). The plasmon is given for light polarised along c, where the crystal conducts best. That polarisation's ε₁ first rises through zero at 0.39 eV, but with an ε₂ of 23 that is too damped to count as a plasmon. The lowest zero that is sharp, or has little loss, is the plasmon at 17.05 eV.", "Up to 8 eV, the mean ε₂ of the transitions between bands has a local peak of 31 at 1.3 eV. For light polarised along c, the ε₂ of the transitions between bands is already over 1 at 0.3 eV, the lowest energy that is looked at, so no onset is given. A clear window, in which it stays under 1 just above the plasmon, is looked for only where the plasmon lies under 5 eV.", "At 633 nm, depending on the polarisation, it reflects 47% across c and 54% along c, a contrast of 7 points.", "The absorption of a small sphere of it in water has no strong, clear peak between 0.5 and 5 eV, but rises to 37 μm² per μm³ by 5 eV. The sphere's plasmon needs ε₁ near −3.5 and a small ε₂.", "From 4.82 eV to 5.65 eV, ε₁ is negative for one polarisation and positive for another, and that is the widest of several such stretches. But to count as hyperbolic it has to be larger in size than ε₂ in both, and no such range is 0.05 eV wide. Within that stretch it comes nearest at 4.95 eV, where ε is 1.8 + 15i across c and −1.5 + 12i along c."]}, "run_times": {"this_property": ["Our DFT code, r²SCAN single point with independent-particle optics (16 atoms, 245 k-points, 222 bands, k·p interpolation between the k-points): 2.7 min on 4 vCPUs (AMD EPYC)."]}}